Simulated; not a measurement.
{"formula": "CdS", "space_group": "P6_3mc", "property": "a dopant's or impurity's charge states, levels and formation energy", "of": {"defect": "Er on Cd's site"}, "series": ["Guests on Cd's site in CdS (P6_3mc)", "Er on Cd's site in different crystals"], "results": {"r²SCAN+rVV10": {"method": {"name": "r²SCAN+rVV10 supercell at one k-point, searched from several starting structures in PBEsol, corrected for its size, and set against HSE06's band edges, with the energies of the states that are stable or nearly so from a larger supercell of 96 atoms, with the 4f electrons of Er held in the core, as many as Er³⁺ has", "program": "VASP 6.6.1 for the supercells and the alignment of the band edges, and our DFT code for the host's permittivities, gap in HSE06 and competing phases, with our own scripts for the search, the relaxations and the size correction", "known_error": "As it's run here, 16 levels of single donors were 0.12 eV from measured ones on average, or 39% of their mean depth. It gave no value for 4 more, which may be the harder ones. The tests of the method as it's run here weren't blind: the calculation, and our rules for which values count, were refined after results on those cases had been seen, though nothing was fitted to them. With earlier builds and no larger supercell, a blind test missed our pass mark on 20 donors, whose depths were 0.15 eV from measured ones on average (75% of the mean depth). Any level at which the 4f shell of Er gains or loses an electron is missing, and so is any charge that needs one. Formation energies were checked only for 8 interstitial 3d metals in Si, and were 0.43 eV (16%) from measured ones on average, and mostly too low.", "formation_energies": "They are VASP's, all raised by 0.11 eV, which is our DFT code's difference from it on single points at a charge of +1, each with its own elements. That is because VASP's PAW files here are lighter."}, "values": {"host_band_gap_in_HSE06_eV": 2.23, "stable_charges": [1, 0], "transition_levels": [{"charges": "+1/0", "rests_on": "a hydrogen-like model with r²SCAN's band mass", "above_valence_band_eV": 2.2, "below_conduction_band_eV": 0.03, "kind": "shallow donor"}], "formation_energy_with_fermi_level_at_valence_band_top_eV": {"+1": -0.85, "0": 1.34}, "formation_energy_with_fermi_level_in_mid_gap_eV": 0.26, "growth_for_these_energies": {"favours_the_defect": "most", "chemical_potentials_from_elements_at_0_K_eV": {"Er": -3.6, "Cd": 0.0}, "in_equilibrium_with": ["elemental Cd", "solid Er₂CdS₄ from the Materials Project"]}}, "bader_charges": {"method": "Bader's partition of r²SCAN+rVV10's density in our DFT code, on VASP's structures and spins, in units of e. They are usually much smaller than formal charges.", "by_the_cell's_charge": {"+1": {"guest": 1.94, "atom_that_it_replaces": 0.94, "nearest_neighbours": [{"element": "S", "count": 4, "mean_charge": -1.07, "in_the_perfect_crystal": -0.94}]}}}, "second_code": {"method": "Our DFT code repeated the stable states in r²SCAN+rVV10 as single points on VASP's structures and spins, with its own PAW files and its own energies of the elements. It then searched each for a lower electronic state, with the spin free and the atoms held. The structures, the band edges, any change in a larger supercell and any hydrogen-like estimate are taken from the first calculation, so those aren't checked.", "formation_energy_from_the_elements_in_mid_gap": {"VASP_eV": -3.45, "dft_eV": -3.33, "difference_as_percent": 3.3}, "search_by_charge": {"+1": "It found no state more than 0.05 eV lower."}}}, "HSE06": {"method": {"name": "HSE06 supercell at one k-point, with the atoms relaxed from where r²SCAN+rVV10 left them after a search in PBEsol, and corrected for its size, with r²SCAN+rVV10's changes of energy in a larger supercell of 96 atoms, with the 4f electrons of Er held in the core, as many as Er³⁺ has", "program": "Our DFT code, after the semilocal runs in VASP 6.6.1, with our own scripts for the search, the relaxations and the size correction", "known_error": "As it's run here, 19 levels of single donors were 0.10 eV from measured ones on average, or 32% of their mean depth. It gave no value for 1 more, which may be the harder ones. The tests of the method as it's run here weren't blind: the calculation, and our rules for which values count, were refined after results on those cases had been seen, though nothing was fitted to them. With an earlier build of VASP, no larger supercell and the atoms held, a blind test missed our pass mark on 20 donors, whose depths were 0.13 eV from measured ones on average (59% of the mean depth). Any level at which the 4f shell of Er gains or loses an electron is missing, and so is any charge that needs one."}, "values": {"host_band_gap_eV": 2.23, "stable_charges": [1, 0], "transition_levels": [{"charges": "+1/0", "rests_on": "a hydrogen-like model with r²SCAN's band mass", "above_valence_band_eV": 2.2, "below_conduction_band_eV": 0.03, "kind": "shallow donor"}]}}, "DD-RSH-CAM": {"method": {"name": "DD-RSH-CAM supercell at one k-point, with the atoms relaxed from where r²SCAN+rVV10 left them after a search in PBEsol, and corrected for its size, with r²SCAN+rVV10's changes of energy in a larger supercell of 96 atoms, with the 4f electrons of Er held in the core, as many as Er³⁺ has", "program": "Our DFT code, after the semilocal runs in VASP 6.6.1, with our own scripts for the search, the relaxations and the size correction", "known_error": "As it's run here, 20 levels of single donors were 0.15 eV from measured ones on average, or 50% of their mean depth, and mostly too deep. The tests of the method as it's run here weren't blind: the calculation, and our rules for which values count, were refined after results on those cases had been seen, though nothing was fitted to them. With an earlier build of VASP, no larger supercell and the atoms held, a blind test missed our pass mark on 17 donors, whose depths were 0.19 eV from measured ones on average (79% of the mean depth). Any level at which the 4f shell of Er gains or loses an electron is missing, and so is any charge that needs one."}, "values": {"host_band_gap_eV": 2.81, "stable_charges": [1, 0], "transition_levels": [{"charges": "+1/0", "rests_on": "a hydrogen-like model with r²SCAN's band mass", "above_valence_band_eV": 2.78, "below_conduction_band_eV": 0.03, "kind": "shallow donor"}]}}}, "agreement": "The functionals r²SCAN+rVV10, HSE06 and DD-RSH-CAM agree that this defect can turn positive (a donor level), and that it is stable at a charge of +1 and 0. A level counts here however deep it is, and needn't dope the crystal. The one level that can be compared is (+1/0): r²SCAN+rVV10, HSE06 and DD-RSH-CAM make it shallow by the same hydrogen-like model, and differ by under 1% of the gap. These results aren't independent: the hybrids start from r²SCAN+rVV10's structures and spins, or from each other's, and try no other charge, and r²SCAN+rVV10 takes HSE06's band edges.", "formation_energy_from_the_elements_in_mid_gap": {"about": "The guest comes from its element at 0 K, and any atom that it replaces returns to its own, so no compound limits their chemical potentials. The Fermi level is in the middle of HSE06's gap, and each method has its own lowest charge there. The elements have r²SCAN's structures and magnetic orders in each method, but for weak moments and moves worth under 0.05 eV, and any change that r²SCAN found in a larger supercell is added in each. Unless it's noted otherwise, the r²SCAN and rev-vdW-DF2 values are VASP's, shifted by our DFT code's difference from it on single points in r²SCAN. The HSE06 value comes from the same code and supercells as its levels, with no dispersion forces. The rev-vdW-DF2 value comes from single points in VASP on r²SCAN's structures and spins, at each charge within 0.5 eV of the lowest in r²SCAN. HSE06's and rev-vdW-DF2's formation energies haven't been checked against measurements. The 4f electrons of Er are held in the core, in the metal too, which may move all these values alike by some tenths of an eV.", "r²SCAN+rVV10": {"program": "VASP, shifted towards our DFT code", "charge": 1, "energy_eV": -3.33}, "HSE06": {"program": "our DFT code", "charge": 1, "energy_eV": -3.31, "by_charge_with_fermi_level_at_valence_band_top_eV": {"+1": -4.42}}, "rev-vdW-DF2": {"program": "VASP, shifted towards our DFT code", "charge": 1, "energy_eV": -3.03}, "agreement": {"on_the_sign": "they agree", "spread_eV": 0.3, "spread_as_percent_of_the_mean_size": 9}}, "explaining_quantities": {"about": "These are for the first supercell, and the charges that came out stable, except those whose energy is only an estimate. Each functional relaxes from the last one's structure, and stops once it's predicted to gain under 8 meV more (16 in r²SCAN, after its first step), so distances may be a few hundredths of an Å off its own minimum, or still the last one's. One k-point can split bonds that should be equal, by as much as 6% for a soft centre in a narrow gap, and so a splitting of that size doesn't show a real distortion. A guest's move off its site may be false too. Orbitals are Kohn–Sham ones at the supercell's one k-point, which misses the band edges, and count from that functional's own valence-band top with no correction for the cell's charge, so they aren't transition levels. The nearest atoms needn't all be bonded.", "host_band_edges_on_r²SCAN+rVV10's_structure_with_the_mean_potentials_aligned": {"r²SCAN+rVV10": {"valence_band_top_eV": 0.0, "conduction_band_bottom_eV": 1.6}, "HSE06": {"valence_band_top_eV": -0.38, "conduction_band_bottom_eV": 1.85}}, "host_static_permittivity_in_r²SCAN_principal_values": [8.5, 8.5, 9.1], "r²SCAN+rVV10": {"moments_and_shares": "within VASP's atomic spheres", "nearest_atoms_of_the_replaced_atom_Å": {"S": [2.53, 2.53, 2.53, 2.54]}, "by_charge": {"+1": {"no_atom_moved_in_this_functional": true, "nearest_atoms_Å": {"S": [2.58, 2.58, 2.58, 2.58]}, "guest_off_its_site_Å": 0.05, "largest_move_of_a_host_atom_Å": 0.07, "the_cell's_moment_μB": 0, "highest_filled_orbital": {"eV": -0.27, "percent_on_the_guest": 1}, "lowest_empty_orbital": {"eV": 2.48, "percent_on_the_guest": 2}}}}, "HSE06": {"moments_and_shares": "Hirshfeld's and Voronoi's, in our DFT code", "nearest_atoms_of_the_replaced_atom_Å": {"S": [2.53, 2.53, 2.53, 2.54]}, "by_charge": {"+1": {"nearest_atoms_Å": {"S": [2.59, 2.59, 2.59, 2.6]}, "guest_off_its_site_Å": 0.06, "largest_move_of_a_host_atom_Å": 0.09, "the_cell's_moment_μB": 0, "highest_filled_orbital": {"eV": -0.28, "percent_on_the_guest": 0}, "lowest_empty_orbital": {"eV": 3.13, "percent_on_the_guest": 2}}}}, "DD-RSH-CAM": {"moments_and_shares": "Hirshfeld's and Voronoi's, in our DFT code", "nearest_atoms_of_the_replaced_atom_Å": {"S": [2.53, 2.53, 2.53, 2.54]}, "by_charge": {"+1": {"nearest_atoms_Å": {"S": [2.6, 2.59, 2.6, 2.6]}, "guest_off_its_site_Å": 0.06, "largest_move_of_a_host_atom_Å": 0.1, "the_cell's_moment_μB": 0, "highest_filled_orbital": {"eV": -0.29, "percent_on_the_guest": 0}, "lowest_empty_orbital": {"eV": 3.75, "percent_on_the_guest": 2}}}}}, "structure": {"host": {"relaxed_in": "r²SCAN+rVV10", "relaxed_by": "our DFT code", "cell": {"a": 4.144, "c": 6.736}, "sites": [["Cd", "2b", "1/3", "2/3", 0], ["S", "2b", "1/3", "2/3", 0.3768]], "starting_structure": "a measured one from the Crystallography Open Database"}, "defect_in_r²SCAN+rVV10": {"supercell_vectors_Å": [[8.287, 0.0, -6.736], [-4.144, 7.177, -6.736], [4.144, 7.177, 6.736]], "the_16_nearest_atoms_from_the_guest_by_charge_Å": {"+1": [["S", -2.12, -1.23, -0.8], ["S", 0.0, 2.45, -0.79], ["S", 2.12, -1.22, -0.79], ["S", 0.02, 0.01, 2.58], ["S", 0.02, 0.01, -4.11], ["Cd", -2.07, -1.2, -3.37], ["Cd", 0.03, 2.43, -3.37], ["Cd", 2.12, -1.21, -3.37], ["Cd", -2.08, -1.21, 3.43], ["Cd", -4.2, 0.01, 0.06], ["Cd", -2.08, -3.65, 0.06], ["Cd", -2.11, 3.63, 0.06], ["Cd", 0.01, 2.44, 3.43], ["Cd", 2.12, 3.63, 0.06], ["Cd", 4.21, 0.01, 0.06], ["Cd", 2.09, -3.65, 0.06]]}}}, "notes": {"on all the methods": ["Charges from +1 to −1 were calculated, in a supercell of 48 atoms whose images lie 10.7 Å apart. There, at one mean-value k-point, away from Γ, VASP relaxed 16 defect structures with PBEsol, and then, with r²SCAN+rVV10, the best at each charge that the defect held. A relaxation stops, often at its first step in the second functional, once it is predicted to gain under 4 meV more in the first or 8 meV in the second (16 after its first step), and that gain is counted. One that runs out of steps may have up to 50 meV left. The size correction (after Kumagai and Oba) uses a static permittivity of 8.5 to 9.1 by axis. Of the structures in PBEsol, 4 began from random distortions, at a charge of +1. Where PBEsol left other forms near the best there, the lowest few were relaxed in r²SCAN+rVV10 too. Last, one in PBEsol began from the best structure of a nearby charge. That stage found no clearly lower state that is counted.", "The 4f electrons of Er are held in the core, so any band edge, level or trapping that they would bring is left out. At a charge of −1 the extra electrons spread widely from each of the search's usual starting structures that settled in PBEsol, whose conduction band lies too low. So four distorted starting structures were relaxed again at a k-point where that band lies 0.78 eV higher. The lowest structure that kept those electrons localised was relaxed in r²SCAN+rVV10 at the usual k-point, and kept them there too.", "Only the nearest neighbours are listed, so longer bonds may be left out.", "Every value leaves out spin–orbit coupling, which in r²SCAN+rVV10 hardly changes the host's gap.", "The host was relaxed with its symmetry kept. On a coarser k-mesh that both codes took, VASP's gap with the supercell's PAW files differs from our DFT code's in HSE06 by −0.007 eV (−0.3%), and in DD-RSH-CAM by +0.011 eV (+0.4%).", "DD-RSH-CAM's share of exact exchange comes from the electronic permittivity in r²SCAN, and wasn't made self-consistent. Fitted to the screening in the random-phase approximation on r²SCAN's bands, its inverse range is 1.25 Å⁻¹.", "The search can still miss a lower structure. In 91 settled defects of a random sample, twelve further random starting structures at each charge that they held lowered the least energy at some Fermi level by over 0.1 eV in 11, in r²SCAN's first supercell. The median of those falls was 0.4 eV (17% of the gap), and the largest 1.9 eV. Counting unstable charges too, 27 of 424 states fell by over 0.1 eV. This record's values include no such further random structures.", "To scale any error here, 0.1 eV is 4.5% of this crystal's gap in HSE06. The tests and other runs of ours that the methods' notes cite mostly used earlier builds of the programs."], "on r²SCAN+rVV10": ["Aligned by the mean electrostatic potential, HSE06's valence-band top lies 0.38 eV below r²SCAN+rVV10's, and its conduction-band bottom 0.26 eV above r²SCAN+rVV10's, whose gap is 1.60 eV with the supercell's settings. Unless it is said below, a deep level stays put while those edges move, so its depth changes by that edge's shift.", "With r²SCAN+rVV10, VASP also relaxed the states that are stable or nearly so in a larger supercell, of 96 atoms whose images lie 13.5 Å apart, and corrected them likewise. That changed their energies by 0.00 eV at +1. The results include those changes, while the structures are the first cell's. Any other charge takes the change of the nearest one that was repeated. Counting from the valence-band top, the first cell alone gave (+1/0) shallow, about 0.03 eV from the conduction-band bottom by a hydrogen-like model.", "The level (+1/0) is shallow: no deeper state of its electron was found by a search that began in PBEsol, and a hydrogen-like model with a calculated band mass of 0.17 free-electron masses binds it by roughly 0.03 eV.", "At a charge of +1, it has 4 S at 2.58 Å, where Cd had 4 S at 2.53 Å.", "With the Fermi level at the valence-band top, the formation energy is 5.22 eV at a charge of −1. By these runs that charge is never stable, and in a larger cell the defect may not keep it.", "With the Fermi level less than 0.85 eV above the valence-band top its energy is below zero, so it would form until it had pushed the Fermi level back.", "The chemical potentials rest on energies at 0 K in r²SCAN+rVV10, by our DFT code, of the elements, the host and any competing phases, each relaxed within its symmetry and searched for lower magnetic states in small cells. Those phases were picked from lists of known and predicted crystals by earlier calculations and learned potentials' estimates, so one may have been missed. Unmeasured cells that seem to be only the host with a little of the guest weren't counted.", "In our DFT code's runs too the 4f electrons of Er were held in the core, which can put a potential that is counted from the metal some tenths of an eV off."], "on HSE06": ["Our DFT code then relaxed the perfect cell and three of the defect's structures in HSE06, on the same lattice but without dispersion forces. The perfect cell's atoms hardly moved. The valence-band top and the gap of 2.23 eV are HSE06's by our DFT code for the crystal's own cell, whose atoms were relaxed likewise, but on a k-mesh and with its symmetry kept. That hardly changed the gap.", "At each structure's end our DFT code searched for a lower electronic state, with the net spin free. The atoms were held in that search, so it can miss a state that is lower only once they have moved. For the states that count it found none more than 0.03 eV lower.", "With r²SCAN+rVV10, VASP also relaxed the states that are stable or nearly so in a larger supercell, of 96 atoms whose images lie 13.5 Å apart, and corrected them likewise. That changed their energies by 0.00 eV at +1. HSE06 wasn't run in that cell, and its energies at those charges are given the same changes. Any other charge takes the change of the nearest one that was repeated.", "As the Fermi level rises through the gap, the defect's charge goes from +1 to 0. (+1/0) is shallow: no deeper state of its electron was found, and a hydrogen-like model with a calculated band mass of 0.17 free-electron masses binds it by roughly 0.03 eV. No negative state was found to be stable in the gap.", "Counting from the valence-band top, the study from r²SCAN+rVV10's energies, in the same gap, has (+1/0) shallow, about 0.03 eV from the conduction-band bottom by a hydrogen-like model.", "At a charge of +1, it has 4 S at 2.59 Å, where Cd had 4 S at 2.53 Å.", "In HSE06 some of the charge is in a band at a charge of 0, so that state is left out.", "The defect's own relaxation in HSE06 gained 0.00 eV at +1 and 0.02 eV at −1.", "These further numbers aren't settled. A state at a charge of 0 isn't counted, since some of the charge is in a band. If it is counted, then by HSE06's own states, at +1, 0 and −1, (+1/0) lies 0.64 eV inside the conduction band. The energy of so spread an electron depends on the cell. At its one k-point, the perfect crystal's lowest empty level lies 0.93 eV above the conduction-band bottom, and the electron gains up to 0.11 eV by exchange with itself.", "A shallow level's depth isn't the hybrid's own, since the model takes the mass and permittivity that the study in r²SCAN used."], "on DD-RSH-CAM": ["Our DFT code then relaxed the perfect cell and three of the defect's structures in DD-RSH-CAM, on the same lattice but without dispersion forces. The perfect cell's atoms hardly moved. The valence-band top and the gap of 2.81 eV are DD-RSH-CAM's by our DFT code for the crystal's own cell, whose atoms were relaxed likewise, but on a k-mesh and with its symmetry kept. That hardly changed the gap. DD-RSH-CAM's share of exact exchange falls from 100% at short range to 18% at long range, which is the inverse of the crystal's electronic permittivity, and is half way between at 0.4 Å.", "At each structure's end our DFT code searched for a lower electronic state, with the net spin free. The atoms were held in that search, so it can miss a state that is lower only once they have moved. For the states that count it found none more than 0.03 eV lower.", "With r²SCAN+rVV10, VASP also relaxed the states that are stable or nearly so in a larger supercell, of 96 atoms whose images lie 13.5 Å apart, and corrected them likewise. That changed their energies by 0.00 eV at +1. DD-RSH-CAM wasn't run in that cell, and its energies at those charges are given the same changes. Any other charge takes the change of the nearest one that was repeated.", "As the Fermi level rises through the gap, the defect's charge goes from +1 to 0. (+1/0) is shallow: no deeper state of its electron was found, and a hydrogen-like model with a calculated band mass of 0.17 free-electron masses binds it by roughly 0.03 eV. No negative state was found to be stable in the gap.", "Counting from the valence-band top, the study from r²SCAN+rVV10's energies, in HSE06's gap of 2.2 eV, has (+1/0) shallow, about 0.03 eV from the conduction-band bottom by a hydrogen-like model.", "At a charge of +1, it has 4 S at 2.60 Å, where Cd had 4 S at 2.53 Å.", "In DD-RSH-CAM some of the charge is in a band at a charge of 0, so that state is left out.", "The defect's own relaxation in DD-RSH-CAM gained 0.00 eV at +1 and 0.02 eV at −1.", "These further numbers aren't settled. A state at a charge of 0 isn't counted, since some of the charge is in a band. If it is counted, then by DD-RSH-CAM's own states, at +1, 0 and −1, (+1/0) lies 0.47 eV inside the conduction band. The energy of so spread an electron depends on the cell. At its one k-point, the perfect crystal's lowest empty level lies 0.98 eV above the conduction-band bottom, and the electron gains up to 0.31 eV by exchange with itself.", "A shallow level's depth isn't the hybrid's own, since the model takes the mass and permittivity that the study in r²SCAN used."]}, "run_times": ["HSE06 single point, with a search for lower states, in our DFT code (48 atoms): 191 s on 8 vCPUs (AMD EPYC).", "HSE06 relaxation, with a search for lower states, in our DFT code, 4 runs (48 atoms): 204 to 549 s each on 8 vCPUs (AMD EPYC, Intel Xeon).", "HSE06 band edges of the host in our DFT code (4 atoms): 7 s on 16 vCPUs (AMD EPYC).", "HSE06 relaxation of the host's own cell in our DFT code (4 atoms): 7 s on 8 vCPUs (AMD EPYC).", "DD-RSH-CAM single point, with a search for lower states, in our DFT code (48 atoms): 533 s on 8 vCPUs (Intel Xeon).", "DD-RSH-CAM relaxation, with a search for lower states, in our DFT code, 4 runs (48 atoms): 302 to 535 s each on 8 vCPUs (AMD EPYC, Intel Xeon).", "DD-RSH-CAM band edges of the host in our DFT code (4 atoms): 11 s on 16 vCPUs (AMD EPYC).", "DD-RSH-CAM relaxation of the host's own cell in our DFT code (4 atoms): 24 s on 8 vCPUs (Intel Xeon).", "HSE06 single point of a reference in our DFT code, 2 runs (2 atoms): 21 to 38 s each on 8 vCPUs (AMD EPYC).", "r²SCAN+rVV10 single point, with a search for lower states, in our DFT code, 2 runs (48 atoms): 33 to 86 s each on 8 vCPUs (AMD EPYC, Intel Xeon).", "r²SCAN+rVV10 single point of a reference in our DFT code, 2 runs (2 atoms): 4 to 5 s each on 8 vCPUs (AMD EPYC)."]}